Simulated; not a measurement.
{"property": "capture of carriers at a defect's level", "host": "rutile TiO₂", "formula": "TiO2", "space_group": "P4_2/mnm", "defect": "Mg on a site of Ti", "symbol": "Mg_Ti", "level": "(-1/-2)", "series": ["Capture at the levels of Mg_Ti in rutile TiO₂", "Capture at the (-1/-2) level of Mg_Ti in rutile TiO₂, alone and with a neighbouring defect", "Capture at the (-1/-2) level of defects on a site of Ti in rutile TiO₂", "Capture at the (-1/-2) level of Mg on a cation's site, in several hosts"], "method": "Every value is calculated by DFT, and not measured, in our plane-wave PAW DFT code. Each is under its method's name: the screened hybrid HSE06; DD-r²SCAN, which is r²SCAN with a share of 1/ε∞ = 0.143 of unscreened exact exchange; the middle-range hybrid HISS; or plain r²SCAN, whose gap is too narrow. The cell has 144 sites, on r²SCAN's lattice, with one mean-value k-point and smooth cutoffs centred on 510 eV (HSE06 and HISS) and 540 eV (DD-r²SCAN and r²SCAN). Each charge's start came from a search of many sites, shapes and spins in r²SCAN and HSE06, on an earlier build. HSE06 relaxed those starts. To find two states that a downhill path joins, one charge's structure is then given the other charge and relaxed. Each method relaxed both states at those spins, and followed each along the line through the minima, with closed shells kept unpolarised. Lower electronic states were searched for at both minima's structures, and not at the other points. The points take a looser SCF tolerance than the default, which moved a test's energy by under 0.2 meV. Where the carrier leaves its orbital on the defect, the difference of the two curves is extended as a straight line. Levels have Kumagai and Oba's correction (Phys. Rev. B 89, 195205), and count from that method's own band edges. The ions beyond the cell are added, as a second vibration that a point charge displaces, to the relaxation energies, Huang–Rhys factors, light, barriers and cross-sections. Cross-sections follow Alkauskas, Yan and Van de Walle (Phys. Rev. B 90, 075202), on each method's anharmonic curves. All take HSE06's electron–phonon coupling with the bands within 26 meV of the edge, uncorrected for the cell's charge, and a point charge's Sommerfeld factor at HSE06's harmonic mean mass. That analysis is by our own code. There is no spin–orbit coupling, dispersion term, vibrational entropy or narrowing of the gap by vibrations.", "lab_check": {"result": "This kind missed most of the marks that were set before it was compared with measurements. Only its levels passed. The figures are HSE06's, mostly for Si, Ge and GaN, and no gate oxide or silicon nitride was checked.", "levels": "Passed in HSE06 and DD-r²SCAN, and missed in the other two. 55 of 57 were found, and missed by 0.13 eV on average (10% of the gap), and by up to 0.67. DD-r²SCAN's missed by 0.13, HISS's by 0.18 and r²SCAN's by 0.28. Differences within a host missed by 0.14 eV, which is 90% of their mean size, though those over 0.2 eV had the right sign in 93% of pairs. The only three in oxides (Ga₂O₃ and ZnO) were all about 0.4 eV too shallow (34 to 71% of their depth). HSE06's gaps of GaN and AlN are 8% too narrow, and the other hybrids' 5 to 16% too wide. Oxides' gaps may be further off.", "relaxation_energies": "Missed. 20 were too large by 0.17 eV on average (53% of the measured mean), as an offset and not a factor, and the other hybrids' were larger still. In GaN about 0.07 eV of that comes from how the measured ones are defined. Changes within a host were good to 28%, and those over 0.1 eV had the right sign in 96% of pairs. Ten phonon energies were 37% too low, largely as they leave out the ions beyond the cell.", "light": "Missed. All 16 energies were too low, by 0.45 eV on average (17%; DD-r²SCAN's missed by 12% and HISS's by 11%) and by up to 1.3 in ZnO, though changes over 0.2 eV within a host all had the right sign. Ten widths in GaN were within 11% on average, but their order was unreliable.", "cross_sections": "Missed badly. 30 of 44 got a value. The 16 that release under three times their relaxation energy were off by a median factor of 10, and by up to 10⁵. The other 14 were off by a median factor of about 6,000, and by up to 10¹⁰ or more, nearly all too low, as were all 7 at attractive centres.", "barriers": "Missed. The cross-sections' own had a value for only 11, which missed by 0.02 eV on average, or as much as their size. Of the 16 classical barriers on the curves, 8 were under 0.1 eV, and the rest were 0.12 to 2.3 eV. So a high barrier or a small cross-section here doesn't show that the real capture is slow."}, "known_error": "A random sample, of 69 levels of 25 defects, was repeated in HSE06 in a cell about twice as large, at one k-point. In gaps over 2 eV the levels moved by 0.3% of the gap on average, the relaxation energies by 1.5% of their mean and the barriers by 5% of theirs. In narrower gaps those were 1.3%, 7% and 27%, the last mostly in a few cases. Cross-sections typically moved under twofold, but at worst by over 10⁵ (in Ge). By the later, fuller set of those repeats, about one in nine distances between the minima, and one in seven Huang–Rhys factors, moved by 10% or more. Searching 26 crossings in all coordinates changed their barriers by about 20% of their mean, and lowered 5 by over 0.1 eV. In a small cell, VASP's HSE06 repeated 172 sums of the two relaxation energies to 0.3% of their mean in the wider gaps, and to 0.5% in the narrower. In one more it ended in another electronic state, and was 55% higher. A barrier that rests on an extended curve is rough. Searching 61 defects again, with three times the random moves, found a lower state at 7 of their 183 stable charges (4%).", "definitions": "Q is the mass-weighted distance along the straight line from the higher charge's minimum (x = 0) to the lower's (x = 1). A charge's relaxation energy is its energy at the other's structure above its own minimum. Its phonon energy is from the cell's curvature along Q about that minimum, and its Huang–Rhys factor counts the phonons in its relaxation. A barrier on the curves is the least classical energy at which the two states meet, with the carrier at its band's edge. Tunnelling or a crossing off the line can make a real activation energy far lower, and a repulsive centre's field adds to it. Marcus's is (released − λ)²/4λ, for the mean relaxation energy λ, where the two are within twofold. A capture is inverted if it releases more than the final charge's relaxation energy. Light's energies are vertical ones, between the level and that band's edge. They're given where they lie in the gap and both charges keep the carrier on the defect, and don't show that it glows. A width is at half height, for a Gaussian. It takes one vibration along the line for all those in the cell, and so is narrower than they would give wherever soft and stiff ones both take part. A cross-section is for direct capture by many phonons alone, into one final structure, and is the coefficient over √(3kT/m), with the density-of-states mass. It leaves out capture through excited or hydrogen-like states, other vibrations, Auger capture and light, so a real one can be far larger. The carrier is taken to be in its band, though many oxides trap holes by themselves. A host's atom between the sites, with an empty site beside it, has sometimes just swung aside by about 1 Å, with its bonds whole. A small v is a vacancy.", "notes_with_values_in_HSE06_unless_they_name_another_method": ["This host has a very soft polar vibration, so its values depend more than most on the cell and the lattice.", "In this host HSE06 traps a hole with no defect, about 0.23 eV from its band's edge, and an electron about 0.21 eV from its own. So a defect binds one only by as much as its level is deeper than that.", "Some of these results are doubtful; see the notes after them."], "band_gap_eV": {"HSE06": 3.42, "DD-r²SCAN": 3.47, "HISS": 4.16, "r²SCAN": 2.22}, "level_above_valence_band_eV": {"HSE06": 0.31, "DD-r²SCAN": 0.38, "HISS": 0.87}, "distance_between_the_minima_u½Å": {"HSE06": 3.63, "DD-r²SCAN": 3.28, "HISS": 3.13}, "longest_move_of_an_atom_Å": {"HSE06": 0.27, "DD-r²SCAN": 0.26, "HISS": 0.28}, "part_of_each_relaxation_energy_from_ions_beyond_the_cell_eV": 0.26, "states": [{"charge": -1, "net_spin_μB": 1, "structure_in_HSE06": "One Mg lies on a 6-fold site of Ti, with 6 O at 2.03 to 2.08 Å.", "relaxation_is_a_rough_one_from_an_extended_curve_in": "HSE06, DD-r²SCAN and HISS", "relaxation_energy_eV": {"HSE06": 1.29, "DD-r²SCAN": 1.25, "HISS": 1.63}, "phonon_energy_meV": {"HSE06": 28, "DD-r²SCAN": 31, "HISS": 36}, "Huang_Rhys_factor": {"HSE06": 39.0, "DD-r²SCAN": 35.0, "HISS": 40.0}}, {"charge": -2, "net_spin_μB": 0, "structure_in_HSE06": "One Mg lies on a 6-fold site of Ti, with 6 O at 2.05 to 2.06 Å.", "relaxation_energy_eV": {"HSE06": 1.52, "DD-r²SCAN": 1.5, "HISS": 1.71}, "phonon_energy_meV": {"HSE06": 32, "DD-r²SCAN": 35, "HISS": 40}, "Huang_Rhys_factor": {"HSE06": 42.0, "DD-r²SCAN": 38.0, "HISS": 39.0}}], "electron_capture": {"reaction": "Mg_Ti(-1) + e⁻ → Mg_Ti(-2)", "centre": "repulsive", "energy_released_eV": {"HSE06": 3.11, "DD-r²SCAN": 3.09, "HISS": 3.29}, "Marcus's_barrier_eV": {"HSE06": 0.51, "DD-r²SCAN": 0.54, "HISS": 0.4}, "emitted_light_eV": {"HSE06": 1.58, "DD-r²SCAN": 1.6, "HISS": 1.58}, "its_width_at_0_K_eV": {"HSE06": 0.55, "DD-r²SCAN": 0.57, "HISS": 0.61}, "doubts_on_the_cross_section": "The coupling along the line is very weak, as it is where symmetry forbids it, so other vibrations, or a band just past the edge, may carry the capture.", "direct_multiphonon_cross_section_at_300_K_cm²": {"HSE06": 1.6e-23, "DD-r²SCAN": 1.4e-23, "HISS": 3.8e-23}, "its_range_among_the_hybrids_in_decades": 0.4, "in_HSE06": {"coupling_eV_per_u½Å": 0.0016, "coupling_taken_at": "Mg_Ti(-1)", "Sommerfeld_factor_at_300_K": 0.88, "coefficient_at_300_K_cm³_per_s": 1.9e-16, "cross_section_cm²": {"150 K": 1.6e-24, "450 K": 1.2e-22}, "its_activation_energy_near_300_K_eV": 0.12}}, "hole_capture": {"reaction": "Mg_Ti(-2) + h⁺ → Mg_Ti(-1)", "centre": "attractive", "energy_released_eV": {"HSE06": 0.31, "DD-r²SCAN": 0.38, "HISS": 0.87}, "barrier_rests_on_an_extended_curve_in": "HSE06, DD-r²SCAN and HISS", "Marcus's_barrier_eV": {"HSE06": 0.21, "DD-r²SCAN": 0.18, "HISS": 0.1}, "absorbed_light_that_frees_the_carrier_eV": {"HSE06": 1.84, "DD-r²SCAN": 1.88, "HISS": 2.57}, "doubts_on_the_cross_section": "An attractive centre often captures much faster through its hydrogen-like states.", "direct_multiphonon_cross_section_at_300_K_cm²": {"HSE06": 9e-17, "DD-r²SCAN": 3.6e-16, "HISS": 4.9e-15}, "its_range_among_the_hybrids_in_decades": 1.7, "in_HSE06": {"coupling_eV_per_u½Å": 0.073, "coupling_taken_at": "Mg_Ti(-1)", "Sommerfeld_factor_at_300_K": 1.6, "coefficient_at_300_K_cm³_per_s": 6.5e-10, "cross_section_cm²": {"150 K": 1.4e-18, "450 K": 5.3e-16}, "its_activation_energy_near_300_K_eV": 0.13}}, "agreement_between_methods": {"the_level_lies": {"in the gap's lower half": "HSE06, DD-r²SCAN and HISS"}, "the_lower_barrier_on_the_curves_is": {"the hole's": "HSE06, DD-r²SCAN and HISS"}, "the_electron's_capture_is": {"inverted": "HSE06, DD-r²SCAN and HISS"}, "the_hole's_capture_is": {"not inverted": "HSE06, DD-r²SCAN and HISS"}, "range_of_λ_among_the_hybrids_as_percent_of_its_mean": 20}, "atoms_in_HSE06": {"orbital_that_takes_the_carrier": "By Löwdin's projections at x = 0.5 and one k-point, which can make like atoms differ, it has 63% on O6 (mostly p), and 4% on the half of the atoms that is furthest from the defect.", "bonds_and_near_distances_that_change_most_Å_from_-1_to_-2": ["Ti2–O6 2.103 → 1.842", "Ti2–O9 1.846 → 2.095", "Ti1–O6 2.086 → 1.890", "Ti3–O10 2.115 → 1.953", "Ti1–O7 1.833 → 1.970", "Ti3–O8 1.877 → 2.010"], "columns": "atom | place at x = 0, in Å from the defect's middle | move to x = 1, in Å | moments at x = 0 and 1, in μB | Bader charges likewise", "nearest_atoms": ["Mg1 | 0.00 0.00 0.00 | -0.03 0.02 0.01 | 0.01 0.00 | 1.76 1.76", "O1 | 0.90 -0.91 -1.58 | 0.00 0.00 0.01 | 0.00 0.00 | -1.25 -1.25", "O2 | 0.91 -0.91 1.59 | -0.01 0.00 0.00 | 0.00 0.00 | -1.25 -1.25", "O3 | 1.41 1.48 0.02 | 0.01 -0.01 -0.01 | 0.01 0.00 | -1.23 -1.23", "O4 | -1.49 -1.41 0.02 | 0.00 -0.02 -0.01 | 0.01 0.00 | -1.23 -1.23", "O5 | -0.95 0.95 -1.57 | 0.00 0.00 0.00 | 0.00 0.00 | -1.24 -1.25", "O6 | -0.97 0.96 1.57 | 0.01 -0.01 0.02 | 0.83 0.00 | -0.81 -1.25", "Ti1 | 0.05 -0.11 3.04 | -0.11 0.09 -0.10 | 0.00 0.00 | 2.44 2.45", "Ti2 | -2.43 2.47 1.46 | 0.19 -0.20 0.03 | 0.00 0.00 | 2.43 2.44", "O7 | 0.88 -0.89 4.48 | -0.02 0.02 -0.01 | 0.00 0.00 | -1.22 -1.23", "O8 | -0.92 0.91 4.47 | -0.01 0.01 0.00 | 0.00 0.00 | -1.23 -1.23", "Ti3 | -2.23 2.25 4.41 | -0.09 0.12 0.04 | 0.00 0.00 | 2.45 2.45", "O9 | -3.75 3.75 1.49 | 0.02 -0.02 0.01 | 0.00 0.00 | -1.23 -1.22", "O10 | -3.74 3.73 4.43 | 0.01 -0.01 0.01 | 0.00 0.00 | -1.22 -1.24"]}, "curves_in_HSE06": {"columns": "x | Q in u½Å | the cell's energy in eV above its own minimum, of Mg_Ti(-1) | of Mg_Ti(-2). Brackets mark a point that the curve leaves out, as one charge's electrons are changing their state there or before it, and a dash one that wasn't obtained.", "points": ["-1.19 | -4.31 | 2.643 | 6.251", "-0.92 | -3.33 | 1.437 | 4.617", "-0.64 | -2.32 | 0.633 | 3.296", "-0.35 | -1.27 | 0.174 | 2.239", "0.00 | 0.00 | 0.000 | 1.267", "0.25 | 0.91 | 0.074 | 0.745", "0.50 | 1.81 | 0.267 | 0.351", "0.75 | 2.72 | (0.439) | 0.094", "1.00 | 3.63 | (0.385) | 0.000", "1.31 | 4.75 | (0.559) | 0.177", "1.56 | 5.66 | (1.009) | 0.635", "1.80 | 6.54 | (1.802) | 1.437", "2.04 | 7.39 | (2.996) | 2.641"]}, "host_crystal": {"primitive_cell_Å": ["0.0000 0.0000 2.9532", "4.5962 0.0000 0.0000", "0.0000 4.5962 0.0000"], "supercell_matrix": [[3, 0, 2], [-3, 2, 0], [-3, 0, 2]], "nearest_image_Å": 12.8, "means_over_directions_in_r²SCAN": {"optical_permittivity": 7.0, "static_permittivity": 562.0, "mean_longitudinal_optical_phonon_meV": 95}, "masses_of_one_band_and_valley_in_HSE06": {"electron": {"density_of_states": 0.89, "harmonic_mean": 0.84}, "hole": {"density_of_states": 2.6, "harmonic_mean": 2.6}}}, "notes_on_the_results": {"notes_with_values_in_HSE06_unless_they_name_another_method": ["Mg_Ti(-1) is never the lowest charge (a negative U), by at least 0.10 eV: 0 and -2 are equal at 0.42 eV from the valence band's edge.", "In r²SCAN a carrier spread over the cell on relaxing, so there are no values.", "With no defect, this host traps two holes in HSE06 as an O–O bond, and this level is little deeper than that, if at all. "]}, "run_times": ["HSE06 relaxation and search for lower electronic states in our DFT code, 3 runs (144 atoms): 30 to 49 s each on one H100.", "HSE06 in our DFT code: both charges' relaxations, the points of both curves, and the searches for lower electronic states (144 atoms): 165 s on one H100.", "HSE06 relaxation of the perfect supercell, and band edges in the primitive cell, in our DFT code (144 atoms): 18 s on one H200.", "HSE06 electron–phonon couplings with the band edges in our DFT code (144 atoms): 81 s on one H100.", "DD-r²SCAN in our DFT code: both charges' relaxations, the points of both curves, and the searches for lower electronic states (144 atoms): 223 s on one H100.", "DD-r²SCAN relaxation of the perfect supercell, and band edges in the primitive cell, in our DFT code (144 atoms): 30 s on one H200.", "HISS in our DFT code: both charges' relaxations, the points of both curves, and the searches for lower electronic states (144 atoms): 246 s on one H100.", "HISS relaxation of the perfect supercell, and band edges in the primitive cell, in our DFT code (144 atoms): 29 s on one H100.", "r²SCAN in our DFT code: both charges' relaxations, the points of both curves, and the searches for lower electronic states (144 atoms): 877 s on 32 vCPUs (Intel Xeon 6975P-C).", "r²SCAN relaxation of the perfect supercell, and band edges in the primitive cell, in our DFT code (144 atoms): 14 s on 32 vCPUs (AMD EPYC)."]}